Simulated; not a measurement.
{"formula": "C22H14Cl2F4N6O2Zn", "space_group": "C2", "property": "refractive index and optical absorption", "method": {"name": "r²SCAN+rVV10 by independent particles, moved to HSE06's gap, without excitons, local fields, phonons or spin–orbit coupling", "program": "dft", "known_error": "In our tests on three crystals of molecules or rare-gas atoms the refractive index was 6 to 9% too high, partly because their relaxed cells are denser than the measured ones."}, "notes": ["Local fields, which are strong in a molecule or a molecular ion, would lower the index most along its bonds, and can halve the birefringence, though they hardly changed a carbonate's.", "The onsets rest on HSE06's gap, which is too narrow in such crystals, and leave out excitons, which lower a real edge and so take back much of that error, or reverse it. In our two tests, that gap lay 0.3 and 0.4 eV above the measured edge of absorption.", "Coordinates of k are in the reciprocal axes of the conventional cell.", "The remaining notes are on the crystal's structure and ground state.", "In a crystal of molecules, the gap in r²SCAN+rVV10 was typically 35 to 45% narrower than by G₀W₀ in our tests."], "values": {"refractive_index_at_long_wavelengths": 1.81, "electronic_permittivity": 3.27, "refractive_index_at_589_nm": 1.88, "refractive_index_at_589_nm_by_polarisation": {"at 11° from c": 1.75, "along b": 1.87, "at 20° from a": 2.0}, "birefringence_at_long_wavelengths": 0.234, "birefringence_at_589_nm": 0.258, "abbe_number": 14, "onset_of_direct_absorption_at_1_per_μm_eV": 3.33, "onset_above_band_gap_eV": 0.03, "onset_of_direct_absorption_at_10_per_μm_eV": 3.57, "direct_absorption_at_589_nm_per_μm": 0, "efficiency_of_an_ideal_solar_cell_0.5_μm_thick_by_direct_absorption_percent": 2.0}, "structure": {"cell": {"a": 12.998, "b": 5.212, "c": 16.383, "beta": 99.52}, "sites": [["Zn", "2a", 0, -0.0378, 0], ["C", "4c", 0.087, 0.5049, 0.1957], ["C", "4c", 0.0914, 0.3112, 0.1384], ["C", "4c", 0.088, 0.2992, 0.8867], ["C", "4c", 0.0906, 0.4983, 0.8305], ["C", "4c", 0.1092, 0.6726, 0.6012], ["C", "4c", 0.1564, 0.8674, 0.5635], ["C", "4c", 0.1635, 0.4809, 0.6484], ["C", "4c", 0.1848, 0.6262, 0.2408], ["C", "4c", 0.18, 0.1834, 0.3786], ["C", "4c", 0.2276, 0.9884, 0.3395], ["C", "4c", 0.2351, 0.3702, 0.4265], ["O", "4c", 0.228, 0.0571, 0.7684], ["N", "4c", -0.0028, 0.2097, 0.9023], ["N", "4c", 0.0039, 0.5995, 0.7896], ["N", "4c", 0.1618, 0.8197, 0.2908], ["H", "4c", 0.0839, 0.8424, 0.2901], ["H", "4c", 0.1096, 1.0117, 0.5272], ["H", "4c", 0.1232, 0.3316, 0.6761], ["H", "4c", 0.1644, 0.2406, 0.1235], ["H", "4c", 0.1587, 0.2138, 0.9198], ["H", "4c", 0.164, 0.5785, 0.8194], ["H", "4c", 0.1936, 0.5168, 0.4547], ["Cl", "4c", 0.1523, 0.7705, 0.0189], ["F", "4c", 0.004, 0.6685, 0.5911], ["F", "4c", 0.0743, 0.1846, 0.3673]], "relaxed_in": "r²SCAN+rVV10", "starting_structure": "a measured one from the Crystallography Open Database"}, "ground_state": {"method": "r²SCAN+rVV10", "program": "dft", "energy_above_hull_meV_per_atom": 293, "magnetic_order": "none"}, "notes_on_the_results": {"notes": ["Every transition is moved up by 0.83 eV, which makes the least direct gap 3.33 eV, as in HSE06. The band gap in HSE06 is 3.30 eV, and without phonons nothing is absorbed between the two.", "The transition across r²SCAN+rVV10's least direct gap, at a point near k = (0.31, 0.37, −0.22), is weak: its Kane energy 2|p|²/m is 0.07 eV, as a mean over polarisations. The first transition at that point whose mean Kane energy is 1 eV or more lies 2.10 eV higher.", "Some polarisation reaches 1 per μm at 3.33 eV, and at 3.49 eV all of them do, a spread of 0.16 eV. The first polarisation lies along b and the last at 12° from a, 90° apart.", "Up to 10 eV, the mean ε₂, smoothed by 0.1 eV, has 6 peaks, of which the lowest in energy and the most prominent are 0.98 at 3.6 eV, 4.0 at 4.2 eV, 3.3 at 5.3 eV and 2.6 at 7.7 eV.", "The remaining notes are on the crystal's structure and ground state.", "Its volume ends 9% smaller than in the measured structure from which it began. The calculation leaves out thermal and zero-point expansion."]}, "run_times": {"this_property": ["HSE06 single point with band energies (51 atoms, 25 k-points, bands at 7 k-points): 28 s on 32 vCPUs (AMD EPYC).", "r²SCAN+rVV10 single point with independent-particle optics (51 atoms, 36 k-points, 228 bands, k·p interpolation between the k-points): 45 s on 16 vCPUs (AMD EPYC).", "r²SCAN+rVV10 single point with independent-particle optics (51 atoms, 36 k-points, 1 k-point for the optics, 73 empty bands): 39 s on 16 vCPUs (AMD EPYC).", "Together these used 37 vCPU-minutes."]}}